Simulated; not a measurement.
{"formula": "Y3RhSi3", "space_group": "C2/m", "property": "orbital make-up of the electronic states", "method": {"name": "r²SCAN, with Löwdin's projections of the states", "program": "our DFT code", "known_error": "In our tests on 61 crystals, our DFT code and VASP agreed within 0.05 eV on a centre and 1 point on a share nine times in ten, but another choice of orbitals often changes a share by 10 to 60% of itself, and typically moves a centre by 0.1 eV, or by 0.3 for an early metal's d and 0.7 for a metal's p."}, "notes": ["Our DFT code projects the states on free atoms' orbitals, made orthogonal by Löwdin's method, and our own script averages over energy, so counts and shares are approximate.", "A shell's centre is the mean energy of the middle 80% of its filled states, over all its element's atoms, and its marks are the means around their 10% and 90% points. Its count includes its share of the bonds, so a formally empty shell has one too.", "Energies are from the Fermi level, and states are counted down to −12 eV, or −17 for Y 4d and Si 3p. A shell may have gaps between its marks, so its centre is a mean and needn't be a level. Weight in a distant band can pull a mark far out, and the centre too.", "Densities of states are of both spins, and are converged to about 5%, except beside narrow peaks and in dips. Those at the Fermi level are averaged over about 0.1 eV, so beside a steep edge they take in its tail.", "The rest of the states lies in shells that aren't named, such as most elements' outer s, or in no orbital, as between the atoms. Most metals' empty p shells aren't projected on, so their neighbours' counts and shares take in part of that weight.", "The d shell of Y is wide enough to take in part of the neighbours' states, so its weight in the filled states and at the Fermi level can be too high."], "caution": "The crystal's structure or ground state is in some doubt; see the notes after the results.", "values": {"filled_shells": {"Y 4d": {"electrons_per_atom": 2.1, "centre_eV": -2.2, "lower_mark_eV": -6.8, "upper_mark_eV": -0.3}, "Rh 4d": {"electrons_per_atom": 8.4, "centre_eV": -3.01, "lower_mark_eV": -4.8, "upper_mark_eV": -1.3}, "Si 3p": {"electrons_per_atom": 2.9, "centre_eV": -2.93, "lower_mark_eV": -5.7, "upper_mark_eV": -1.0}}, "states_at_the_fermi_level_per_eV_per_atom": 0.52, "mean_states_per_eV_per_atom_in_ranges_from_the_fermi_level": {"−1.5 to 0 eV": 0.54, "−0.3 to 0 eV": 0.62, "0 to 0.3 eV": 0.48, "0 to 1.5 eV": 0.47}, "shares_at_the_fermi_level_percent": {"Y 4d": 57, "Si 3p": 20, "Rh 4d": 15, "the rest": 7}, "states_at_the_fermi_level_per_eV_per_atom_of_its_element": {"Y 4d": 0.69, "Rh 4d": 0.55, "Si 3p": 0.25}}, "structure": {"cell": {"a": 10.578, "b": 4.227, "c": 13.568, "beta": 110.87}, "sites": [["Y", "4i", 0.0228, 0, 0.376], ["Y", "4i", 0.1019, 0, 0.9211], ["Y", "4i", 0.2433, 0, 0.2277], ["Rh", "4i", 0.2528, 0, 0.5834], ["Si", "4i", 0.3681, 0, 0.4562], ["Si", "4i", 0.3865, 0, 0.9243], ["Si", "4i", 0.4518, 0, 0.7628]], "relaxed_in": "r²SCAN", "starting_structure": "a calculated one from the Materials Project"}, "ground_state": {"method": "r²SCAN", "program": "our DFT code", "energy_above_hull_meV_per_atom": 0, "magnetic_order": "none"}, "notes_on_the_results": {"notes": ["Within 1.5 eV of the Fermi level the density of states, per eV and atom and averaged over about 0.1 eV, is highest (0.75) at −0.30 eV. It stays above half of that from −0.53 to +1.03 eV. Within 1.5 eV of the Fermi level it is lowest (0.31) at −0.60 eV.", "The remaining notes are on the crystal's structure and ground state.", "Learned potentials relaxed some other structures of this formula and put them higher, and DFT didn't calculate them, so one may still be lower."]}, "run_times": {"this_property": ["Our DFT code, r²SCAN single point with density of states (14 atoms, 9×9×9 k-mesh, 17×17×17 k-mesh for the density of states): 2.6 min on 16 vCPUs (AMD EPYC)."]}}